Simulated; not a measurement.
{"formula": "Cs2Rb2HgSb2", "space_group": "R-3m", "property": "orbital make-up of the electronic states", "method": {"name": "r²SCAN+rVV10, with Löwdin's projections of the states", "program": "our DFT code", "known_error": "In our tests on 61 crystals, our DFT code and VASP agreed within 0.05 eV on a centre and 1 point on a share nine times in ten, but another choice of orbitals often changes a share by 10 to 60% of itself, and typically moves a centre by 0.1 eV, or by 0.3 for an early metal's d and 0.7 for a metal's p."}, "notes": ["Our DFT code projects the states on free atoms' orbitals, made orthogonal by Löwdin's method, and our own script averages over energy, so counts and shares are approximate.", "A shell's centre is the mean energy of the middle 80% of its filled states, over all its element's atoms, and its marks are the means around their 10% and 90% points. Its count includes its share of the bonds, so a formally empty shell has one too.", "Energies are from the valence-band top, and states are counted down to −17 eV. A shell may have gaps between its marks, so its centre is a mean and needn't be a level. Weight in a distant band can pull a mark far out, and the centre too.", "The shares of the highest filled and the lowest empty state are means over any states that are degenerate with them. Those within 0.3 eV can differ, since a flatter band nearby can outweigh that state.", "The empty d shell of Cs isn't projected on, so the other atoms' shares take in part of that weight.", "These states are calculated without spin–orbit coupling, which would split Cs 5p, Hg 5d, Rb 4p and Sb 5p.", "The remaining notes are on the crystal's structure and ground state.", "Without spin–orbit coupling, a narrow gap in r²SCAN+rVV10 of a compound of Sb, Te, Hg or Tl can be too wide as well as too narrow."], "caution": "Some of these results are doubtful; see the notes after them.", "structure": {"cell": {"a": 6.37, "c": 30.12}, "sites": [["Cs", "6c", 0, 0, 0.3763], ["Rb", "6c", 0, 0, 0.2081], ["Hg", "3a", 0, 0, 0], ["Sb", "6c", 0, 0, 0.0884]], "relaxed_in": "r²SCAN+rVV10", "starting_structure": "a calculated one from the Open Quantum Materials Database"}, "values": {"filled_shells": {"Cs 5p": {"electrons_per_atom": 6.0, "centre_eV": -9.58, "lower_mark_eV": -9.8, "upper_mark_eV": -9.3}, "Rb 4p": {"electrons_per_atom": 6.0, "centre_eV": -11.9, "lower_mark_eV": -12.0, "upper_mark_eV": -11.8}, "Hg 5d": {"electrons_per_atom": 9.9, "centre_eV": -7.08, "lower_mark_eV": -7.9, "upper_mark_eV": -6.7}, "Sb 5s": {"electrons_per_atom": 1.8, "centre_eV": -7.85, "lower_mark_eV": -9.4, "upper_mark_eV": -5.3}, "Sb 5p": {"electrons_per_atom": 4.6, "centre_eV": -0.64, "lower_mark_eV": -2.6, "upper_mark_eV": -0.1}}, "shares_within_0.3_eV_of_the_valence_band_top_percent": {"Sb 5p": 89, "Hg 5d": 1, "the rest": 10}, "shares_within_0.3_eV_of_the_conduction_band_bottom_percent": {"Sb 5s": 19, "Sb 5p": 12, "Hg 5d": 1, "the rest": 67}, "shares_of_the_highest_filled_state_percent": {"Sb 5p": 93, "Hg 5d": 1, "the rest": 5}, "shares_of_the_lowest_empty_state_percent": {"Sb 5s": 22, "Sb 5p": 8, "Hg 5d": 2, "the rest": 69}}, "ground_state": {"method": "r²SCAN+rVV10", "program": "our DFT code", "energy_above_hull_meV_per_atom": 1, "magnetic_order": "none"}, "notes_on_the_results": {"notes": ["The highest energy at which Cs 5p holds most of the states is −9.39 eV, and the next band begins 0.25 eV above that. The highest energy at which Rb 4p holds most of the states is −11.79 eV, and the next band begins 1.85 eV above that.", "The rest of the states lies in shells that aren't named, such as most elements' outer s, or in no orbital, as between the atoms. At the conduction-band bottom it is so large that the named shells are a poor description. Most metals' empty p shells aren't projected on, so their neighbours' counts and shares take in part of that weight."]}, "run_times": {"this_property": ["Our DFT code, r²SCAN+rVV10 single point with density of states (7 atoms, 5×5×5 k-mesh, 10×10×10 k-mesh for the density of states): 29 s on 16 vCPUs (Intel Xeon)."]}}